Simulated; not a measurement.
{"formula": "URu2Si2", "space_group": "I4/mmm", "property": "a calculation that gave no result", "of": "the optical frequencies, with the atoms that move in each", "method": {"name": "lattice dynamics at Γ, starting from the crystal as relaxed in SCAN", "program": "VASP 6.6.1", "in_general": "The harmonic frequencies at the zone centre of the primitive cell are calculated in the ground state's own method and magnetic order, for a metal or an insulator. They leave out the longitudinal shift, anharmonicity and the rest of the zone, so they can't show that a crystal is stable. Against 15 or more crystals' measurements, r²SCAN's and HSE06's highest frequency was typically 2 or 3% off, more if soft. Our DFT code gives the force constants, or VASP the forces on displaced atoms, from which our own scripts take them. The scripts impose the crystal's symmetry and the acoustic sum rule, and find the modes."}, "notes": ["Its times may leave out other runs that it had begun."], "structure": {"cell": {"a": 4.149, "c": 9.471}, "sites": [["U", "2a", 0, 0, 0], ["Ru", "4d", 0, 0.5, 0.25], ["Si", "4e", 0, 0, 0.3702]], "relaxed_in": "SCAN", "starting_structure": "a measured one from the Crystallography Open Database"}, "notes_on_the_results": {"notes": ["It was stopped before it finished."]}, "run_times": {"this_calculation": ["VASP, SCAN forces in one displaced cell for Γ phonons, unfinished (10 atoms, 576 k-points, spin-polarised): 4.0 h on 16 vCPUs (Intel Xeon)."]}}